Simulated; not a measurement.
{"formula": "Rb4CuSi2O7", "space_group": "P-1", "property": "orbital make-up of the electronic states", "method": {"name": "r²SCAN+U (U = 3 eV on Cu), with Löwdin's projections of the states", "program": "our DFT code", "known_error": "In our tests on eleven compounds of Cr to Ni, VASP's U, which acts on other orbitals than our DFT code's, gave the d states 1 to 9 points more of the valence edge, in one made the lowest empty state another band's, and moved the d states' centre up by up to 0.4 eV and the anion's p down by up to 0.6 in the five where those were compared, while another choice of orbitals often changes a share by 10 to 60% of itself."}, "notes": ["Our DFT code projects the states on free atoms' orbitals, made orthogonal by Löwdin's method, and our own script averages over energy, so counts and shares are approximate.", "A shell's centre is the mean energy of the middle 80% of its filled states, over all its element's atoms, and its marks are the means around their 10% and 90% points. Its count includes its share of the bonds, so a formally empty shell has one too.", "What a shell has below the lowest energy that is counted, as in the 2s bands of N, O and F, is left out, so its count can be short.", "Energies are from the valence-band top, and states are counted down to −12 eV, or −17 for Rb 4p. A shell may have gaps between its marks, so its centre is a mean and needn't be a level. Weight in a distant band can pull a mark far out, and the centre too.", "The U lowers the filled states of the shell that it acts on and raises the empty ones, so these figures depend on its size.", "The shares of the highest filled and the lowest empty state are means over any states that are degenerate with them. Those within 0.3 eV can differ, since a flatter band nearby can outweigh that state.", "The rest of the states lies in shells that aren't named, such as most elements' outer s, or in no orbital, as between the atoms. Most metals' empty p shells aren't projected on, so their neighbours' counts and shares take in part of that weight.", "These states are calculated without spin–orbit coupling, which would split Rb 4p.", "The remaining notes are on the crystal's structure and ground state.", "In our tests on ten oxides and oxychlorides of divalent Cu, the gap in r²SCAN with a U missed measured ones by 0.4 eV on average, and was from 1.0 too narrow to 0.4 too wide.", "r²SCAN+U can choose the wrong magnetic order, or give one to a crystal that really has none."], "caution": "The crystal's structure or ground state is in some doubt; see the notes after the results.", "structure": {"cell": {"a": 6.283, "b": 7.119, "c": 7.154, "alpha": 114.49, "beta": 100.52, "gamma": 107.75}, "sites": [["Rb", "2i", 0.1809, 0.4211, 0.7792], ["Rb", "2i", 0.4345, 0.9564, 0.723], ["Cu", "1a", 0, 0, 0], ["Si", "2i", 0.2825, 0.4203, 0.2751], ["O", "1h", 0.5, 0.5, 0.5], ["O", "2i", 0.0251, 0.2605, 0.2676], ["O", "2i", 0.2952, 0.6419, 0.2626], ["O", "2i", 0.3136, 0.2299, 0.0641]], "relaxed_in": "r²SCAN+U (U = 3 eV on Cu)", "starting_structure": "a calculated one from the Materials Project"}, "values": {"filled_shells": {"Rb 4p": {"electrons_per_atom": 6.0, "centre_eV": -9.89, "lower_mark_eV": -10.2, "upper_mark_eV": -9.6}, "Cu 3d": {"electrons_per_atom": 9.3, "centre_eV": -3.63, "lower_mark_eV": -5.6, "upper_mark_eV": -1.9}, "Si 3p": {"electrons_per_atom": 0.9, "centre_eV": -4.29, "lower_mark_eV": -8.0, "upper_mark_eV": -1.9}, "O 2p": {"electrons_per_atom": 5.2, "centre_eV": -2.64, "lower_mark_eV": -5.6, "upper_mark_eV": -0.9}}, "shares_within_0.3_eV_of_the_valence_band_top_percent": {"O 2p": 78, "Cu 3d": 19, "Si 3p": 1, "the rest": 3}, "shares_within_0.3_eV_of_the_conduction_band_bottom_percent": {"Cu 3d": 57, "O 2p": 37, "Si 3p": 1, "the rest": 5}, "shares_of_the_highest_filled_state_percent": {"O 2p": 78, "Cu 3d": 18, "the rest": 3}, "shares_of_the_lowest_empty_state_percent": {"Cu 3d": 57, "O 2p": 36, "Si 3p": 2, "the rest": 5}}, "ground_state": {"method": "r²SCAN+U", "program": "our DFT code", "energy_above_hull_meV_per_atom": 0, "magnetic_order": "antiferromagnetic"}, "notes_on_the_results": {"notes": ["The highest energy at which Rb 4p holds most of the states is −9.48 eV, and the next band begins 1.15 eV above that.", "The remaining notes are on the crystal's structure and ground state.", "The electrons with a U may settle in several states, and this is the lowest that a search found in this cell."]}, "run_times": {"this_property": ["Our DFT code, r²SCAN+U single point with density of states (28 atoms, 48 k-points, 360-point k-mesh for the density of states, spin-polarised): 7.2 min on 16 vCPUs (AMD EPYC)."]}}